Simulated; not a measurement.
{"step": "Al(CH3CH(CH3)O)I2* → AlI2* + CH3CH(CH3)O*", "face": "Al₃Ti(110)", "about": "Part of a network of reactions for the thermal atomic layer deposition of Al3Ti on itself. The slab was cut from the crystal at rev-vdW-DF2's lattice (a = 3.833, c = 8.610 Å), and is 8.1 Å thick, with its lowest 57% of atoms held and Al outermost. In rev-vdW-DF2 it had the lowest surface energy of 23 endings of 9 low-index faces that aren't polar, each in its smallest cell, at chemical potentials midway between those of the film's equilibria with its two neighbouring solids. In rev-vdW-DF2's tests of this slab with Cl, CO and an adatom, a finer k-mesh than the energies' moved an energy of adsorption by up to 0.03 eV (1.9%), a wider cell (where the site was the same) by 0.007 eV (0.5%), and more held layers by 0.07 eV (4.5%), where the percentages are of those energies' mean size.", "method": "Plane-wave PAW DFT in our DFT code. rev-vdW-DF2 made the structures and vibrations, from starts that learned potentials proposed, and r²SCAN+rVV10, optB88-vdW and RPBE are single points on those structures. optB88-vdW is close kin to rev-vdW-DF2, so their agreement shows little, and RPBE has no dispersion, so it binds large fragments too weakly. A star marks what is adsorbed. Each fragment is alone in its cell on a clean face, where a film that grows is crowded and rough. Energies are electronic, with no zero-point energy unless they say so. The slab is Al66Ti18, with its lowest 48 atoms held, in a cell of 1.40 nm² by 27.5 Å, with a dipole correction. Its k-mesh is 2×2 shifted for structures and 3×3 shifted for energies, which are extrapolated from a Gaussian smearing of 0.2 eV. Each energy had a search for lower electronic states. rev-vdW-DF2's also tested for a magnet, and the other methods have spin only where it found one. Wavenumbers are with the slab held still, so by the reduced mass the stretch of a bond to one of its atoms is too low, by up to about half where that atom is much the lighter. Reactants and products are each at their lowest found, and apart, from runs that aren't among those timed here. Free molecules and solids were relaxed in rev-vdW-DF2 too, in cells and meshes of their own, and each method has one cutoff for them and the slab. Atoms count as bonded within 1.22 times the sum of their covalent radii plus 0.1 Å, and hollows of different stacking aren't told apart.", "search": "The learned potential PET-MAD began 18 scans and 40 guesses with the bonds half made, and refined the lowest, which it also tried at 24 other places. Another learned potential climbed from 32 copies of the lowest tops. DFT tried 2 of the lowest paths, and a lower one may exist. Moves between sites and conformers are taken to be faster than the step. One calculator jumped between all these structures, which is the likely cause of any warning on its trajectory's energy.", "known_errors": ["Against 15 barriers of small molecules on Ru, Rh, Ir and NiAl, derived from measurements (three are those of functionals that match molecular beams, one of them RPBE), the mean absolute error was 0.41 eV (46% of the mean size) in rev-vdW-DF2, 0.50 (55%) in r²SCAN+rVV10, 0.35 (39%) in optB88-vdW and 0.16 (18%) in RPBE. On average rev-vdW-DF2 put the 7 from the gas 0.56 eV (77%) too low, the 5 splittings on the surface 0.29 eV (31%) too low and the 3 recombinations 0.28 eV (22%) too high. In rev-vdW-DF2, 29 differences between them of over 0.2 eV (0.87 on average) were 58% off, and 86% had the right sign. So rev-vdW-DF2 missed our pass mark (0.2 eV and 25%, with differences under 50% off and 85% right in sign). RPBE met it. Trends between faces are barely tested. No measured case had a halogen, a precursor or a large ligand, or was on Mo or a silicide.", "In all 26 whole reactions that were checked against tabulated enthalpies (of metal halides, carbonyls and RuO₄), all four methods put the way from the gaseous precursor to the film too far uphill, by a mean 1.6 to 1.9 eV a molecule (47% to 57% of the mean size). Their spread doesn't show this error, and how it's shared among the steps is unknown.", "A random 162 steps were searched again on PET-MAD alone, about three times as hard and from another seed. In rev-vdW-DF2 its top was over 0.1 eV lower (about 14% of a typical barrier) in 24, and that much higher in 11. Only 10 of the lower ones were converged saddles that lead to the products, and those were at most 0.5 eV lower.", "As a test of the program alone, VASP made r²SCAN+rVV10 single points on the same structures for 1099 steps of smaller fragments without spin. Its barriers differed from our DFT code's by a mean 0.004 eV (0.6% of their mean size), and by at most 0.03."], "outcome": "The top is a saddle that was converged on DFT's forces, with a negative curvature along its mode. DFT relaxations from its two sides gave the structures before and after it. Those could stop at 0.05 eV/Å, so either may be a shelf and no true minimum.", "top_above_the_reactants_eV": {"rev-vdW-DF2": 0.8, "r²SCAN+rVV10": 0.9, "optB88-vdW": 0.83, "RPBE": 0.79, "range": "0.11 eV, 13% of their mean size (0.10 eV without RPBE)"}, "top_above_the_free_molecule_eV": {"rev-vdW-DF2": -2.13, "r²SCAN+rVV10": -2.16, "optB88-vdW": -2.14, "RPBE": -0.75, "range": "1.41 eV, 79% of their mean size (0.03 eV without RPBE)", "signs": "agree"}, "reaction_energy_eV": {"rev-vdW-DF2": 0.41, "r²SCAN+rVV10": 0.43, "optB88-vdW": 0.45, "RPBE": 0.22, "range": "0.23 eV, 61% of their mean size (0.04 eV without RPBE)", "signs": "agree"}, "rates": {"about": "By transition-state theory, at kT/h over the highest in free energy of the top and the two sides, with no tunnelling, diffusion or count of equivalent paths. Where two fragments meet, a constant is per site, and is to be multiplied by both coverages. The adsorbate's atoms vibrate harmonically on a rigid slab, with imaginary modes and those under 50 cm⁻¹ raised to that, which understates the entropy of what is loosely bound.", "°C": [200, 300, 400], "forward": {"rev-vdW-DF2_zero_point_change_to_the_top_eV": -0.03, "rev-vdW-DF2_prefactor_over_the_top_at_300_°C_per_s": "5.7e+12", "log10_rate_constant_per_s": {"rev-vdW-DF2": [4.5, 6.0, 7.0], "r²SCAN+rVV10": [3.5, 5.1, 6.3], "optB88-vdW": [4.3, 5.8, 6.8], "RPBE": [4.6, 6.1, 7.1], "range": [1.1, 1.0, 0.8], "range_without_RPBE": [1.0, 0.9, 0.7]}}, "backward": {"rev-vdW-DF2_zero_point_change_to_the_top_eV": -0.01, "rev-vdW-DF2_prefactor_over_the_top_at_300_°C_per_s": "3.1e+12", "log10_rate_constant_per_s": {"rev-vdW-DF2": [8.4, 9.1, 9.7], "r²SCAN+rVV10": [7.7, 8.5, 9.1], "optB88-vdW": [8.7, 9.3, 9.8], "RPBE": [6.6, 7.6, 8.4], "range": [2.1, 1.7, 1.4], "range_without_RPBE": [1.0, 0.8, 0.7]}}, "from_the_gas": {"about": "Of an ideal gas that is trapped at every collision, and then either leaves or takes this step, on 15 sites a nm².", "collisions_per_site_and_s_at_10_Pa": [4400.0, 4000.0, 3700.0], "log10_chance_per_collision": {"rev-vdW-DF2": [0.0, 0.0, 0.0], "r²SCAN+rVV10": [0.0, 0.0, 0.0], "optB88-vdW": [0.0, 0.0, 0.0], "RPBE": [0.0, -0.2, -0.7], "range": [0.0, 0.2, 0.7], "range_without_RPBE": [0.0, 0.0, 0.0]}}}, "in_rev-vdW-DF2": {"apart": {"Al(CH3CH(CH3)O)I2*": "Al to 4 Al and 1 Ti; O to 1 Al; I to 1 Al (×2)", "AlI2*": "Al to 4 Al and 1 Ti; I to 1 Al (×2)", "CH3CH(CH3)O*": "O to 2 Al"}, "along_the_path": {"before": {"eV_against_the_top_on_the_structures_mesh": -0.79, "parting_Al1–O12_Å": 1.86, "bonded": "Al to 4 Al and 1 Ti; O to 1 Al; I to 1 Al (×2)"}, "top": {"eV_against_the_top_on_the_structures_mesh": 0.0, "parting_Al1–O12_Å": 2.65, "bonded": "Al to 4 Al and 1 Ti; O to 1 Al; I to 1 Al (×2)"}, "after": {"eV_against_the_top_on_the_structures_mesh": -0.45, "parting_Al1–O12_Å": 3.74, "bonded": "Al to 4 Al and 1 Ti; O to 2 Al; I to 1 Al (×2)"}}, "at_the_top": {"bonds_to_the_slab_Å": {"Al1–Ti(s)": [2.59], "Al1–Al(s)": [2.78, 2.85, 2.96, 3.02], "O12–Al(s)": [1.84], "I13–Al(s)": [2.98], "I14–Al(s)": [2.98]}, "own_bonds_Å": {"C2–C6": 1.52, "C6–C8": 1.52, "C6–O12": 1.46, "Al1–I13": 2.69, "Al1–I14": 2.67}, "bader_charge_e": -1.53, "bader_charges_e": {"Al1": 0.78, "C2": 0.02, "C6": 0.46, "C8": 0.01, "O12": -1.39, "I13": -0.7, "I14": -0.7}, "work_function_eV": {"clean": 4.3, "with_it": 4.22}, "d_band_centre_of_the_bonded_atoms_when_clean_eV": 1.23, "largest_move_of_a_slab_atom_Å": 0.11, "wavenumbers_cm-1": "200i 25 31 35 50 61 69 84 94 97 131 147 245 249 277 283 311 381 452 499 809 899 907 917 1084 1126 1149 1309 1319 1347 1363 1418 1426 1436 1443 2901 2916 2926 2989 2993 3003 3021", "structure_Å": "Al1 0.00 0.00 1.30; C2 -3.56 -1.90 3.43; H3 -4.32 -2.46 2.86; H4 -3.67 -2.18 4.49; H5 -3.76 -0.82 3.33; C6 -2.16 -2.23 2.94; H7 -1.43 -1.69 3.57; C8 -1.85 -3.72 3.00; H9 -0.83 -3.92 2.64; H10 -2.56 -4.29 2.38; H11 -1.93 -4.08 4.04; O12 -2.01 -1.70 1.59; I13 1.58 -1.43 2.94; I14 -1.20 1.72 2.95; Ti(s) 0.23 0.05 -1.28; Al(s) -1.14 -2.20 0.05; Al(s) 1.60 2.18 -0.03; Al(s) 1.63 -2.13 0.05; Al(s) -1.18 2.26 0.03"}}, "notes": ["No barrier was sought between the gas and its adsorbed state."], "run_times": ["a search for a fragment's poses with the learned potential PET-MAD (98 atoms): 671 s on 16 vCPUs (AMD EPYC).", "a search for a step's saddles with the learned potential PET-MAD (98 atoms): 766 s on 16 vCPUs (AMD EPYC).", "rev-vdW-DF2 search for a saddle and its ends in our DFT code, with the learned potential PET-MAD choosing the steps (98 atoms): 488 s on 16 vCPUs (AMD EPYC).", "rev-vdW-DF2 relaxation of a slab in our DFT code (84 atoms): 22 s on 16 vCPUs (AMD EPYC).", "rev-vdW-DF2 single point on a slab in our DFT code, with a search for lower electronic states, 3 runs (84 to 98 atoms): 15 to 288 s each on 16 vCPUs (AMD EPYC).", "r²SCAN+rVV10 single point on a slab in our DFT code, with a search for lower electronic states, 2 runs (84 to 98 atoms): 85 to 219 s each on 16 vCPUs (AMD EPYC).", "optB88-vdW single point on a slab in our DFT code, with a search for lower electronic states, 2 runs (84 to 98 atoms): 29 to 57 s each on 16 vCPUs (AMD EPYC).", "RPBE single point on a slab in our DFT code, with a search for lower electronic states, 2 runs (84 to 98 atoms): 21 to 34 s each on 16 vCPUs (AMD EPYC).", "searches for saddles and their ends with a learned potential, and not DFT (98 atoms): 31 s on one shared H100.", "rev-vdW-DF2 force constants of an adsorbate by finite differences in our DFT code, 3 runs (98 atoms): 407 to 664 s each on 16 vCPUs (AMD EPYC, Intel Xeon)."]}